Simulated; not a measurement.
{"formula": "Hf3Mn2Ga4", "space_group": "C2/m", "property": "plasma frequency and Fermi velocity", "method": {"name": "r²SCAN", "program": "The DFT code and BoltzTraP2 26.3.1", "known_error": "In our tests on 28 metals, its plasma frequencies missed the measured ones by 13% in the median and were mostly too high, most of all in the magnets Fe and FeSn, at 1.7 and 2.6 times the measured."}, "notes": ["BoltzTraP2 interpolated the bands from 2692 irreducible k-points. The sums over the Fermi surface are at 300 K, without spin–orbit coupling, averaged over magnetic domains. The plasma frequency is Drude's, unscreened. All electrons are taken to have one mean free path λ, which isn't calculated. Correlations that make electrons heavier are left out.", "These are the figures of the magnetic order that is given, and can change much with that order.", "The remaining notes are on the crystal's structure and ground state.", "r²SCAN can give a metal moments that are too large, or that the real one lacks, and can choose the wrong order."], "caution": "The crystal's structure or ground state is in some doubt; see the notes after the results.", "structure": {"cell": {"a": 9.872, "b": 4.35, "c": 8.131, "beta": 119.14}, "sites": [["Hf", "2a", 0, 0, 0], ["Hf", "4i", 0.3388, 0, 0.3271], ["Mn", "4i", 0.3812, 0, 0.7158], ["Ga", "4i", 0.0735, 0, 0.4016], ["Ga", "4i", 0.2965, 0, 0.958]], "relaxed_in": "r²SCAN", "starting_structure": "a calculated one from the Alexandria database"}, "values": {"plasma_frequency_eV": 2.0, "rms_fermi_velocity_1e5_m_per_s": 2.4, "resistivity_times_mean_free_path_1e-16_ohm_m2": 31.6, "lowest_plasma_frequency_eV": 1.76, "highest_plasma_frequency_eV": 2.38, "resistivity_times_mean_free_path_along_best_axis_1e-16_ohm_m2": 22.8, "resistivity_times_mean_free_path_along_worst_axis_1e-16_ohm_m2": 39.2}, "ground_state": {"method": "r²SCAN", "program": "dft", "energy_above_hull_meV_per_atom": 48, "magnetic_order": "antiferromagnetic"}, "notes_on_the_results": {"notes": ["The plasma frequency is 2.38 eV at 4° from [101], 1.81 along b and 1.76 at 9° from [10−1], with a root mean square of 2.00. On their own k-mesh, these sums have 0.45 states per eV and atom at the Fermi level.", "The resistivity times λ is 22.8 × 10⁻¹⁶ Ω m² at 4° from [101], 39.0 at 8° from [10−1] and 39.2 along b, with a harmonic mean of 31.6.", "The remaining notes are on the crystal's structure and ground state.", "In its magnetic order, a distortion shifts atoms by up to 0.01 Å, which is averaged out in the structure that is given."]}, "run_times": {"this_property": ["r²SCAN single point with band energies, 12 runs (18 atoms, 300 k-points, spin-polarised): from 60 s (bands at 136 k-points) to 3.5 min (bands at 541 k-points) on 16 vCPUs, summing to 24 min.", "BoltzTraP2, band interpolation and Boltzmann transport, 4 runs (18 atoms, 14 bands): from 4 s (136 irreducible k-points) to 38 s (2,692 irreducible k-points) on 4 vCPUs (AMD EPYC), summing to 53 s.", "Together these used 6.4 vCPU-hours."]}}